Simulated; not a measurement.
{"formula": "Ca2CuUS5", "space_group": "Cmc2_1", "property": "magnetic ground state among collinear orders", "method": {"name": "r²SCAN", "program": "dft", "known_error": "On compounds of Ce, Yb and the actinides in our tests, it told rightly whether a magnet has a net moment or is an antiferromagnet in 29 of 41, and gave moments to 30 of 43 that have no magnetic order. Its competing phases and elements may have used any of our builds. Put on one zero, their energies agreed within 0.13 meV per atom in nine of ten, but about one magnetic run in fifty ended in another state."}, "notes": ["The moments are spins alone, and a site's is that within a sphere whose radius is about 0.4 of its atom's shortest bond.", "A label such as S1 counts that element's sites, in the structure's order.", "The values with spin–orbit coupling rest on a further run, with no atom moved and the spins started along c. All the others leave it out. A small change in an actinide's spin doesn't show that the coupling matters little.", "A partly filled 5f shell has several states in r²SCAN, and a calculation can end in one that is up to 0.1 eV per atom above the lowest, with another gap and another ranking of the magnetic orders.", "The moments on uranium are the spins alone, without the orbital moment, which opposes the spin and is usually as large or larger. The real moments on uranium, and their order, may be quite different, or they may vanish.", "r²SCAN puts the filled 5f levels of uranium too high and the empty ones too low, so the real gap may be much wider than r²SCAN's.", "With spin–orbit coupling a gap in r²SCAN is usually too narrow, so it needn't be nearer the real one than the gap without."], "caution": "Some of these results are doubtful; see the notes after them.", "values": {"magnetic_order": "antiferromagnetic", "kind_of_order_is_decided_in_this_method": true, "net_moment_μB_per_formula_unit": 0.0, "site_moments_μB": {"U": [1.22, -1.22], "S1": [0.05, -0.05], "S4": [0.05, -0.05]}, "with_spin_orbit": {"sizes_of_spin_moments_μB": {"U": 1.09}}, "without_it_on_the_same_k_points": {"sizes_of_spin_moments_μB": {"U": 1.22}}, "list_of_orders": [{"order": "the ground state's order (spins opposed in all of the U–U pairs at 3.98 Å, half at 6.97 Å and half at 8.26 Å)", "energy_meV_per_magnetic_atom": -5.3}, {"order": "spins opposed in none of the U–U pairs at 3.98 Å, all at 6.97 Å and all at 8.26 Å", "energy_meV_per_magnetic_atom": -2.2}, {"order": "spins opposed in none of the U–U pairs at 3.98 Å, half at 6.97 Å and all at 8.26 Å", "energy_meV_per_magnetic_atom": -1.6}, {"order": "spins opposed in none of the U–U pairs at 3.98 Å, all at 6.97 Å and none at 8.26 Å", "energy_meV_per_magnetic_atom": -1.1}, {"order": "parallel spins", "energy_meV_per_magnetic_atom": 0}]}, "structure": {"cell": {"a": 3.978, "b": 16.036, "c": 13.15}, "sites": [["Ca", "4a", 0, 0.0832, 0], ["Ca", "4a", 0, 0.0902, 0.2947], ["Cu", "4a", 0, 0.4184, 0.2464], ["U", "4a", 0, 0.214, 0.6344], ["S", "4a", 0, 0.0549, 0.6535], ["S", "4a", 0, 0.2728, 0.0016], ["S", "4a", 0, 0.2775, 0.2696], ["S", "4a", 0, 0.3758, 0.6451], ["S", "4a", 0, 0.4986, 0.3908]], "relaxed_in": "r²SCAN", "starting_structure": "a calculated one from the Alexandria database"}, "ground_state": {"method": "r²SCAN", "program": "dft", "energy_above_hull_meV_per_atom": 46}, "notes_on_the_results": {"notes": ["By their coarse meshes of k-points, the list's energies can be several meV off.", "Spins are opposed in all of the U–U pairs at 3.98 Å. The spins form (110) layers 1.6 to 2.2 Å apart, two up and two down.", "This is the lowest state found from eight collinear starts. The list's distances and energies, per U, are from rougher runs with fewer k-points, on the structure relaxed from parallel spins. With the full k-points, and relaxed only where that promised a gain, this state lies 5.2 meV per U below parallel spins. Relaxing this order promised next to no gain, so its structure is the one to which the parallel start relaxed. The list leaves out further states, from −1.0 up.", "The ground state's band edges weren't searched for again with spin–orbit coupling, so its gap with that may be too wide."]}}